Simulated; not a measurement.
{"material": "amorphous SiO₂/largely crystalline HfO₂ with an oxide layer of 75% Lu and 25% Zr", "family": "dipole layers between amorphous silica and largely crystalline hafnia", "design": {"dopant": "Lu", "codopant": "Zr", "share": 25}, "added_cations_1e14_per_cm2": {"Lu": 5.44, "Zr": 1.81}, "method": "Learned potentials made this structure. NEP89 quenched the two films, and PET-MAD relaxed them, and then, with every mass set to 25 u, melted the middle of the stack at 5000 K, held it at 3200 K for 4.5 ps, cooled it to 1400 K in 9 ps and then to 100 K, and relaxed it. r²SCAN at 500 eV (PAW, Γ point, dipole correction) then relaxed it for up to 12 steps, towards 0.12 eV/Å. Atoms tagged 0 stayed where the potentials put them, and those tagged 2 moved as one body. The undoped stacks' and crystalline oxides' values were calculated beforehand in the DFT code, with the same PAW files. A threshold shift is the vacuum step of a blank, which is the same stack with a layer of HfO₂, less this stack's.", "check_against_measurements": "This method missed its check: for six elements, differences between mean shifts were 0.32 V off, where 0.25 was allowed and predicting no change gives 0.44. That supports a large change's direction, and not its size. The other quantities are unchecked. No measured shift was compared for Lu. No measured shift was compared for Zr.", "limits": "There is no silicon channel, gate metal or fixed charge, and the layer was put at the interface by hand. The potentials have no explicit long-range electrostatics. PET-MAD's energies favour large dipoles more than r²SCAN's do, so it probably exaggerates differences between layers. The slab's free faces can set its gap. The melt's height is fixed by an assumed volume for each oxide, which the added thickness mostly repeats.", "note": "This is one small glass. Its step scatters from glass to glass by 0.6 to 1.2 V, depending on the layer, so only the mean of many is a prediction. A state's shares are as the DFT code divides it among the atoms, and another division would give other shares.", "zero_of_the_shifts": "The blank only adds HfO₂ to HfO₂, which should shift nothing, yet its vacuum step lies 0.26 ± 0.05 V from that of the stack with no layer, for an unknown cause. So the zero of these shifts is unsure by about that much, and those from the blank were mostly more negative than the measured ones. This layer's mean shift is negative from the blank and positive from the stack with no layer, so the calculation doesn't show which way it moves a threshold.", "threshold_shift_of_all_cells_V": {"mean": -0.255, "standard_error": 0.071, "cells": 127, "mean_from_the_stack_with_no_layer": 0.009}, "r2SCAN": {"vacuum_step_hafnia_less_silica_eV": -0.948, "slab_gap_eV": 4.023, "highest_filled_state_shares": {"O": 0.8, "Si": 0.01, "Hf": 0.01, "Lu": 0.19, "Zr": 0.0}, "lowest_empty_state_shares": {"O": 0.4, "Si": 0.0, "Hf": 0.6, "Lu": 0.0, "Zr": 0.0}, "threshold_shift_V": -0.154, "largest_force_left_eV_per_angstrom": 0.111, "dopants": {"Lu": {"effective_coordination_number": 4.73, "oxygen_bond_angstrom": 2.153, "share_of_its_oxygens_on_Si": 0.43, "share_of_its_oxygens_on_Hf": 0.43}, "Zr": {"effective_coordination_number": 4.52, "oxygen_bond_angstrom": 2.007, "share_of_its_oxygens_on_Si": 0.5, "share_of_its_oxygens_on_Hf": 0.2}}, "Si_O_Si_bridges": 42, "oxygens_on_one_Si": 11, "O_O_bonds": 0}, "structure_from_the_learned_potentials": {"cell_angstrom": [10.5, 10.5, 29.0], "elements": "O Si O Si O O Si Si O Si O Si O O O O Si O O O O Si Si O O O Si O O O O O Si O O O O Si O O O O Si O O Si Si Si O O O Si O O Si O O O O O O Si Si O O O O O Si Si Si Si O O O O O Hf O Hf O Hf O O O O Hf O O O Hf O O O Hf Hf O O O O O Hf O O O Hf O O O O O Hf Hf Hf Hf Hf Hf O O Hf O O O O Hf Hf O Hf O O Hf O Hf O O O O Hf Hf Hf O O O O O O Lu O Lu O O Zr O O O Zr Lu O O O Lu O O Lu Lu", "tags": "110001111000001110101000011001101010100010010100000011001001111111111100121211121111221212211211111221221222122112122122212212122222111122121211111111111111111111111", "positions_angstrom": [[1.047, 2.444, 11.104], [6.706, 3.538, 10.835], [5.775, 4.204, 5.462], [0.482, 7.724, 6.106], [7.397, 4.171, 7.472], [2.956, 3.662, 9.849], [2.619, 2.782, 11.165], [3.781, 7.562, 11.804], [5.635, 2.677, 11.623], [7.151, 4.893, 6.025], [1.87, 5.605, 8.341], [2.647, 4.184, 8.351], [4.549, 8.046, 6.363], [10.038, 4.964, 7.337], [6.985, 2.562, 9.561], [6.33, 5.021, 10.276], [6.092, 6.534, 9.83], [0.224, 9.252, 5.561], [7.659, 7.427, 9.669], [6.677, 8.81, 7.476], [3.439, 1.452, 11.514], [1.114, 0.074, 6.014], [10.056, 5.0, 5.706], [2.691, 8.866, 8.266], [0.391, 0.531, 7.382], [9.691, 8.39, 11.297], [2.778, 5.126, 13.233], [0.072, 7.45, 7.681], [1.223, 1.496, 5.232], [10.041, 6.131, 9.816], [7.951, 3.759, 11.835], [8.544, 4.627, 5.201], [2.886, 9.608, 9.689], [0.797, 4.043, 5.225], [3.019, 3.621, 12.534], [3.434, 2.932, 5.517], [7.038, 9.95, 9.999], [5.918, 7.465, 6.994], [4.088, 4.281, 7.616], [10.306, 6.548, 5.223], [3.005, 6.141, 11.992], [8.363, 1.619, 7.567], [0.286, 5.98, 8.362], [5.301, 0.2, 13.12], [2.669, 10.062, 6.067], [8.03, 4.998, 12.879], [9.507, 0.617, 8.189], [7.537, 9.067, 8.822], [5.611, 6.534, 8.287], [2.092, 7.518, 6.054], [8.942, 9.605, 8.294], [4.738, 3.371, 6.419], [8.229, 9.775, 13.15], [9.796, 1.257, 9.627], [7.131, 2.637, 7.957], [1.788, 3.089, 7.479], [8.342, 6.279, 11.928], [5.706, 2.26, 7.19], [6.842, 6.506, 6.057], [6.635, 5.343, 13.73], [4.286, 10.328, 9.582], [9.682, 9.477, 12.58], [5.445, 4.652, 14.682], [5.174, 7.3, 10.883], [4.018, 5.256, 14.283], [2.84, 8.488, 10.873], [4.086, 8.185, 13.229], [1.597, 0.069, 9.938], [0.489, 0.977, 10.671], [9.047, 7.05, 10.724], [1.808, 2.898, 5.841], [3.081, 8.616, 6.701], [0.3, 8.525, 18.106], [2.093, 9.072, 23.795], [9.33, 2.744, 19.595], [5.593, 9.07, 23.791], [0.399, 5.476, 18.346], [0.331, 6.986, 19.689], [2.2, 9.676, 16.182], [3.844, 2.672, 23.357], [0.783, 0.688, 17.882], [3.907, 1.728, 19.658], [9.08, 10.03, 16.344], [0.672, 1.569, 15.15], [3.846, 4.142, 21.966], [7.345, 4.141, 21.975], [5.598, 4.357, 18.32], [2.102, 6.629, 23.739], [2.077, 8.052, 19.874], [0.343, 4.145, 21.978], [7.342, 2.668, 23.361], [3.838, 8.404, 18.113], [7.276, 0.399, 18.192], [9.092, 6.628, 23.746], [3.863, 7.003, 19.676], [0.427, 1.509, 19.696], [5.584, 9.543, 16.146], [9.063, 8.054, 19.868], [2.175, 5.56, 20.175], [2.097, 3.82, 23.787], [7.347, 1.416, 21.775], [5.576, 9.554, 18.258], [3.851, 6.67, 21.78], [0.335, 1.419, 21.78], [1.673, 3.663, 16.64], [5.596, 5.259, 22.263], [0.341, 9.39, 21.981], [7.346, 6.668, 21.784], [7.476, 5.725, 18.08], [3.842, 9.39, 21.974], [9.091, 3.819, 23.795], [9.032, 4.39, 18.477], [2.247, 4.476, 18.366], [3.844, 7.921, 23.367], [2.132, 9.485, 18.369], [0.343, 7.924, 23.374], [9.093, 5.26, 22.27], [3.946, 3.1, 17.964], [5.594, 1.376, 23.727], [7.343, 7.92, 23.371], [3.842, 1.415, 21.775], [9.186, 0.249, 20.025], [7.345, 9.388, 21.976], [5.594, 6.626, 23.74], [8.944, 9.516, 18.355], [0.342, 2.672, 23.365], [5.566, 2.868, 19.885], [5.594, 0.004, 22.258], [0.345, 6.671, 21.789], [9.091, 9.071, 23.799], [2.092, 0.007, 22.264], [5.59, 3.818, 23.787], [7.318, 6.999, 19.672], [5.513, 0.325, 20.048], [5.581, 3.082, 14.48], [9.046, 5.564, 20.177], [2.091, 1.38, 23.731], [9.091, 0.008, 22.264], [7.314, 1.747, 19.616], [2.096, 5.261, 22.265], [3.857, 5.67, 18.144], [9.089, 1.377, 23.738], [5.602, 8.116, 19.862], [5.641, 5.546, 20.039], [9.392, 4.296, 16.552], [2.102, 0.236, 20.129], [4.014, 9.579, 14.776], [1.393, 5.072, 13.958], [7.913, 5.644, 15.79], [7.306, 8.391, 18.067], [0.196, 9.11, 13.81], [0.37, 10.172, 15.478], [5.854, 4.97, 16.212], [9.045, 4.697, 14.045], [7.302, 3.213, 18.185], [4.442, 1.949, 13.339], [7.482, 9.352, 15.07], [10.37, 0.312, 11.973], [1.987, 2.813, 19.557], [3.741, 0.481, 18.065], [2.502, 1.714, 16.603], [8.131, 7.519, 15.278], [3.42, 1.162, 14.822], [0.236, 3.71, 15.03], [5.578, 0.525, 10.959]]}, "structure_after_r2SCAN": {"cell_angstrom": [10.5, 10.5, 29.0], "elements": "O Si O Si O O Si Si O Si O Si O O O O Si O O O O Si Si O O O Si O O O O O Si O O O O Si O O O O Si O O Si Si Si O O O Si O O Si O O O O O O Si Si O O O O O Si Si Si Si O O O O O Hf O Hf O Hf O O O O Hf O O O Hf O O O Hf Hf O O O O O Hf O O O Hf O O O O O Hf Hf Hf Hf Hf Hf O O Hf O O O O Hf Hf O Hf O O Hf O Hf O O O O Hf Hf Hf O O O O O O Lu O Lu O O Zr O O O Zr Lu O O O Lu O O Lu Lu", "tags": "110001111000001110101000011001101010100010010100000011001001111111111100121211121111221212211211111221221222122112122122212212122222111122121211111111111111111111111", "positions_angstrom": [[1.053, 2.487, 11.079], [6.741, 3.58, 10.818], [5.775, 4.204, 5.462], [0.482, 7.724, 6.106], [7.397, 4.171, 7.472], [2.973, 3.692, 9.849], [2.622, 2.832, 11.17], [3.906, 7.657, 11.795], [5.649, 2.771, 11.622], [7.151, 4.893, 6.025], [1.87, 5.605, 8.341], [2.647, 4.184, 8.351], [4.549, 8.046, 6.363], [10.038, 4.964, 7.337], [6.98, 2.568, 9.56], [6.364, 5.055, 10.264], [6.136, 6.566, 9.816], [0.224, 9.252, 5.561], [7.701, 7.44, 9.643], [6.677, 8.81, 7.476], [3.445, 1.505, 11.518], [1.114, 0.074, 6.014], [10.056, 5.0, 5.706], [2.691, 8.866, 8.266], [0.391, 0.531, 7.382], [9.743, 8.422, 11.27], [2.879, 5.24, 13.176], [0.072, 7.45, 7.681], [1.223, 1.496, 5.232], [10.059, 6.13, 9.816], [8.032, 3.771, 11.762], [8.544, 4.627, 5.201], [2.924, 9.697, 9.641], [0.797, 4.043, 5.225], [3.015, 3.695, 12.526], [3.434, 2.932, 5.517], [6.998, 9.943, 9.983], [5.918, 7.465, 6.994], [4.088, 4.281, 7.616], [10.306, 6.548, 5.223], [3.144, 6.22, 11.914], [8.363, 1.619, 7.567], [0.286, 5.98, 8.362], [5.34, 0.291, 13.068], [2.669, 10.062, 6.067], [8.122, 4.995, 12.826], [9.507, 0.617, 8.189], [7.537, 9.067, 8.822], [5.611, 6.534, 8.287], [2.092, 7.518, 6.054], [8.942, 9.605, 8.294], [4.738, 3.371, 6.419], [8.255, 9.807, 13.077], [9.795, 1.279, 9.616], [7.131, 2.637, 7.957], [1.788, 3.089, 7.479], [8.388, 6.304, 11.902], [5.706, 2.26, 7.19], [6.842, 6.506, 6.057], [6.733, 5.34, 13.663], [4.265, 10.517, 9.438], [9.723, 9.516, 12.553], [5.553, 4.706, 14.656], [5.288, 7.39, 10.876], [4.13, 5.305, 14.22], [3.007, 8.645, 10.886], [4.204, 8.217, 13.246], [1.601, 0.105, 9.908], [0.503, 1.016, 10.647], [9.091, 7.083, 10.712], [1.808, 2.898, 5.841], [3.081, 8.616, 6.701], [0.551, 8.702, 18.09], [2.371, 9.299, 23.737], [9.604, 2.945, 19.506], [5.871, 9.297, 23.733], [0.657, 5.672, 18.294], [0.587, 7.184, 19.634], [2.394, 9.739, 16.146], [4.122, 2.899, 23.299], [1.04, 0.857, 17.835], [4.162, 1.918, 19.597], [9.336, 10.138, 16.304], [0.839, 1.705, 15.121], [4.124, 4.369, 21.908], [7.624, 4.368, 21.918], [5.841, 4.534, 18.283], [2.38, 6.856, 23.682], [2.341, 8.248, 19.835], [0.621, 4.372, 21.921], [7.621, 2.895, 23.304], [4.1, 8.586, 18.071], [7.545, 0.589, 18.141], [9.371, 6.855, 23.689], [4.125, 7.192, 19.622], [0.688, 1.704, 19.644], [5.802, 9.698, 16.107], [9.31, 8.26, 19.832], [2.446, 5.758, 20.11], [2.375, 4.048, 23.729], [7.625, 1.643, 21.718], [5.832, 9.74, 18.215], [4.13, 6.897, 21.723], [0.614, 1.646, 21.723], [1.924, 3.854, 16.555], [5.874, 5.486, 22.206], [0.619, 9.617, 21.924], [7.624, 6.895, 21.727], [7.703, 5.908, 18.003], [4.12, 9.617, 21.917], [9.369, 4.046, 23.737], [9.28, 4.6, 18.417], [2.497, 4.676, 18.29], [4.123, 8.148, 23.31], [2.39, 9.652, 18.326], [0.621, 8.151, 23.317], [9.371, 5.487, 22.213], [4.191, 3.282, 17.918], [5.873, 1.603, 23.669], [7.622, 8.147, 23.313], [4.12, 1.642, 21.718], [9.455, 0.458, 19.979], [7.624, 9.615, 21.919], [5.873, 6.853, 23.683], [9.2, 9.703, 18.33], [0.62, 2.899, 23.307], [5.824, 3.065, 19.831], [5.872, 0.231, 22.2], [0.624, 6.898, 21.732], [9.369, 9.298, 23.741], [2.37, 0.234, 22.206], [5.869, 4.045, 23.73], [7.573, 7.192, 19.607], [5.776, 0.533, 19.985], [5.631, 3.125, 14.513], [9.31, 5.774, 20.113], [2.37, 1.607, 23.674], [9.37, 0.235, 22.207], [7.584, 1.948, 19.551], [2.374, 5.488, 22.207], [4.118, 5.857, 18.095], [9.368, 1.604, 23.68], [5.866, 8.321, 19.812], [5.91, 5.751, 19.991], [9.63, 4.496, 16.5], [2.377, 0.444, 20.075], [4.201, 9.667, 14.765], [1.492, 5.297, 13.898], [8.058, 5.729, 15.715], [7.567, 8.579, 18.006], [0.236, 9.184, 13.791], [0.599, 10.29, 15.41], [5.994, 5.085, 16.158], [9.156, 4.696, 13.973], [7.558, 3.403, 18.126], [4.487, 2.031, 13.325], [7.701, 9.464, 15.079], [10.4, 0.359, 11.955], [2.231, 3.01, 19.471], [3.992, 0.66, 18.003], [2.7, 1.889, 16.607], [8.274, 7.59, 15.171], [3.518, 1.231, 14.813], [0.425, 3.853, 14.989], [5.562, 0.613, 10.894]]}, "run_times": ["melt and quench of 2 cells with the learned potential PET-MAD, 64 runs (165 atoms): 2,137 to 4,841 s each on 4 vCPUs (AMD EPYC, Intel Xeon).", "r²SCAN relaxation, 127 runs (165 atoms): 140 to 736 s each on 16 vCPUs (AMD EPYC, Intel Xeon).", "HSE06 single point, 4 runs (165 atoms): 404 to 910 s each on 16 vCPUs (AMD EPYC, Intel Xeon)."]}